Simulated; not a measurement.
{"formula": "CdSb", "space_group": "Pbca", "property": "relaxed structure and ground state", "method": {"name": "optB88-vdW", "program": "VASP 6.6.1", "in_general": "The crystal is relaxed with density functional theory in VASP, a plane-wave PAW code, using optB88-vdW, a nonlocal van der Waals functional, with spin. DFT starts from a learned potential's guess (PET-MAD or PET-OMat) where that lies near the starting structure, and from the starting structure too where the guess goes far. A few collinear magnetic orders are tried wherever a moment survives, and the relaxation keeps the starting symmetry unless such an order lowers it. All this is at 0 K, for perfectly ordered crystals, without zero-point energy, spin–orbit coupling or a Hubbard U. VASP gives the energies, forces and stresses, and our own optimiser moves the atoms and the cell, with the stress corrected for the finite cutoff."}, "values": {"volume_Å3_per_atom": 29.98, "density_g_per_cm3": 6.48, "formation_energy_eV_per_atom": -0.04, "band_gap_eV": 0.0, "magnetic_order": "none"}, "structure": {"cell": {"a": 6.607, "b": 8.371, "c": 8.674}, "sites": [["Cd", "8c", 0.0489, 0.1224, 0.134], ["Sb", "8c", 0.1398, 0.574, 0.8963]], "relaxed_in": "optB88-vdW", "starting_structure": "a measured one from the Crystallography Open Database", "before_relaxation": {"space_group": "Pbca", "cell": {"a": 6.471, "b": 8.253, "c": 8.526}, "sites": [["Cd", "8c", 0.044, 0.119, 0.128], ["Sb", "8c", 0.136, 0.572, 0.892]]}}, "measured": ["Measured at an unlisted temperature: a = 6.471 Å, b = 8.253 Å and c = 8.526 Å (Wyckoff, Crystal Structures, volume 1, 1963; COD 9008881). The relaxed volume is 5.4% larger. In the measured cell, the relaxed fractional coordinates put every atom within 0.07 Å of its measured place."], "notes_on_the_results": {"notes": ["Relaxed CdSb: space group Pbca, 16 atoms in the primitive cell, 29.98 Å³ per atom, 6.48 g/cm³", "Neighbours: Cd has 4 Sb at 2.84 to 3.17 Å and 1 Cd at 3.17 Å. Sb has 4 Cd at 2.84 to 3.17 Å and 1 Sb at 2.86 Å.", "Formation energy: −0.040 eV per atom, from hcp Cd (space group P6_3/mmc) and rhombohedral Sb (space group R-3m).", "Magnetism: no moments. No lower state came from starting with parallel spins.", "Band gap (optB88-vdW): none, or under 0.05 eV, as the valence and conduction bands touch or nearly do. The density of states at the Fermi level, averaged over about 0.1 eV, is under 0.02 per eV per atom."]}, "run_times": {"this_calculation": ["VASP, optB88-vdW single point, 4 runs (16 atoms): from 80 s (54 k-points, light settings) to 4.5 min (96 k-points) on 32 vCPUs, summing to 11 min.", "The learned potential PET-OMat, finite-difference Hessian to precondition DFT's relaxation (16 atoms): 14 s on 4 vCPUs (AMD EPYC).", "VASP, optB88-vdW relaxation (16 atoms, 54 k-points, 4 steps): 9.5 min on 32 vCPUs (Intel Xeon).", "VASP, optB88-vdW single point with band energies (16 atoms, 54 k-points, bands at 328 k-points): 38 min on 32 vCPUs (Intel Xeon).", "Together these used 31 vCPU-hours."]}}